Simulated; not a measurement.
{"formula": "BaClF", "space_group": "P4/nmm", "property": "the elastic constants, and the bulk, shear and Young's moduli", "method": {"name": "small strains, starting from the crystal as relaxed in LAK", "program": "VASP 6.6.1", "run_in": "LAK", "as_run": ["VASP strained the relaxed crystal, in LAK."], "in_general": "The cell is strained slightly along each independent direction, its atoms are relaxed, and the elastic constants are read from the stresses, in the ground state's own method and magnetic order. The moduli are Hill's means for a dense polycrystal at 0 K. They say how a perfect crystal gives at first, and nothing of when it yields or breaks. Our DFT code, VASP or ABINIT gives the forces and stresses, and our own scripts fit the constants to them. Outside our DFT code they also relax the atoms, and they correct VASP's stress for its cutoff."}, "notes": ["VASP strained the relaxed crystal, in LAK."], "structure": {"origin_choice": 2, "cell": {"a": 4.431, "c": 7.273}, "sites": [["Ba", "2c", 0.25, 0.25, 0.2045], ["Cl", "2c", 0.25, 0.25, 0.6493], ["F", "2a", 0.75, 0.25, 0]], "relaxed_in": "LAK", "starting_structure": "a measured one from the Crystallography Open Database"}, "values": {"bulk_modulus_in_GPa": 50, "shear_modulus_in_GPa": 21, "Young's_modulus_in_GPa": 56}, "notes_on_the_results": {"notes": ["Elastic constants in GPa (atoms relaxed under strains of about 1%, x along a and y in the plane of a and b): C₁₁ = 81.2, C₁₂ = 28.9, C₁₃ = 41.2, C₃₃ = 68.8, C₄₄ = 21.8, C₆₆ = 25.4.", "A polycrystal, by Hill's mean: bulk modulus 50.4 GPa, shear modulus 21.2 GPa, Young's modulus 55.8 GPa, Poisson's ratio 0.32."]}, "run_times": {"this_calculation": ["The learned potential PET-OMat, finite-difference Hessian to precondition DFT's relaxation, 4 runs (6 atoms): 7 to 13 s each on 4 vCPUs, summing to 44 s.", "VASP, LAK relaxation in a fixed cell for the elastic constants, 2 runs (6 atoms, 128 k-points, 3 steps): 98 s to 3.9 min each on 16 vCPUs (AMD EPYC).", "VASP, LAK relaxation in a fixed cell for the elastic constants, 2 runs (6 atoms, 128 k-points): 3.0 min (2 steps) and 4.1 min (3 steps) on 4 vCPUs (AMD EPYC).", "Together these used 2.0 vCPU-hours."]}}